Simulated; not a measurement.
{"capacitor": "A film of tetragonal (P4mm) BaTiO₃ (001), 16 cation planes thick, ending in TiO₂ below and BaO above, at the polar bulk's lattice, between Ag(001) electrodes", "model": "It's a periodic stack at 0 K, which starts as one domain with abrupt, coherent interfaces, though the search may move their outermost anions. One slab of the electrode joins the film's top to the next image's bottom, which shorts the capacitor. The cell's area is 15.7 Å², each plane has 1 of the film's cations, and the electrodes are strained onto it. All but three planes at each face of the film move sideways as one, so in its middle the octahedra can't tilt, nor the film polarise in its plane. Each electrode is centred on the fourfold axis of a simple perovskite's cell, and the stack is held to whatever symmetry it has.", "method": "Plane-wave PAW DFT in VASP 6.6.1 at 520 eV, with 9 irreducible k-points, Gaussian smearing of 0.15 eV and no spin. For each face the learned potential PET-MAD proposed structures, from the registries that keep a simple perovskite's fourfold axis, at one orientation of the electrode. Where it found several low ones, they were ranked by three DFT steps each, in a film of 9 cation planes whose middle was held as in the bulk. The whole stack's atoms and its third cell vector were then relaxed in r²SCAN+rVV10, with PET-MAD proposing the steps. Every other method is a single point on that structure. A barrier is the distance from the Fermi level to the film's band edge, extrapolated to its outermost cations along the straight line of the electrostatic potential at its middle's atoms, whose slope is the field. In a polar (001) fluorite that line is fitted with a tail from each face, which falls to 31% a plane, so its field is the one that the middle would have without the faces' distortions. r²SCAN+rVV10's edges are those of a crystal that repeats the film's middle, on a Γ-centred mesh and without spin–orbit coupling. Each other method's edges are those, moved by its difference from r²SCAN+rVV10 in the bulk. r²SCAN+rVV10, PBEsol, LDA and RPBE, whose gaps are too small, are each self-consistent in the whole stack, as is TASK, whose gap is wider. The values with HSE06's edges keep r²SCAN+rVV10's potential and Fermi level in the stack. The polarisation is the Berry phase of the crystal that repeats the middle, and the displacement field adds the electrons' response to the film's field, by PBEsol's optical permittivity. A layer's offset is null where it lacks a fifth or more of the bulk's anions. A contact is a pair within 1.2 times the sum of its covalent radii, and isn't a bond where anions lie between two metals.", "known_errors": "These ideal interfaces miss our marks against measured ones, which are rough, oxidised and full of defects. Our 52 barriers with HSE06's edges are a mean of 0.6 eV (28%) off, counting three that we couldn't calculate as wholly wrong, and their changes between electrodes 0.47 eV (94%), with 71% of signs right. In GaN the Fermi level always came out too near the valence band, by up to 1.2 eV. In our own tests, HSE06 in the whole stack differed from its edges alone by a mean of 0.15 eV, and by up to 0.7 (25%). An electrode twice as thick moved two stacks' barriers by up to 0.07 eV (3%), and Quantum ESPRESSO matched VASP's PBEsol barriers to a mean of 0.01 eV (under 1%). The barriers' changes on switching also miss our mark. Eight are a mean of 0.7 eV (130%) from measured ones, which is worse than guessing no change. SrRuO₃'s screening length on BaTiO₃ is 2.1 and 3.4 times two measured ones. An electrode twice as thick moved two stacks' changes by 0.05 eV (14 and 10%). Faces of nearly the same energy can have very different barriers, and the search can miss a lower one. Between HfO₂, Hf₀.₅Zr₀.₅O₂ and ZrO₂ on one electrode, beyond the usual shift between those films, 30% of the barriers differed by over 0.25 eV (14% of their mean), and the worst by 2.5 eV, which can reverse the change on switching. So such a difference may come from the face that was found, and not from the film or electrode.", "numerical_checks": {"polarised_upwards": "The relaxation took 9 DFT points, and left a largest force of 0.033 eV/Å. A single point with spin ended with no moment over 0.05 µB. A finer k-mesh moves PBEsol's barriers by up to 0.082 eV (4.5% of its gap), and the voltage across the film from 0.002 to 0.001 V.", "polarised_downwards": "The relaxation took 11 DFT points, and left a largest force of 0.032 eV/Å. A single point with spin ended with no moment over 0.05 µB. A finer k-mesh moves PBEsol's barriers by up to 0.081 eV (4.5% of its gap), and the voltage across the film from 0.027 to 0.027 V (by 1%)."}, "doubts": ["Some of these results are doubtful; see the notes after them."], "the_film's_bulk": {"lattice": "stress-free", "atoms_in_its_cell": 5, "that_cell's_r²SCAN+rVV10_edges_A": [3.965, 3.965, 4.061], "angles_deg": [90.0, 90.0, 90.0], "gaps_eV": {"r²SCAN+rVV10": 2.23, "PBEsol": 1.83, "LDA": 1.78, "RPBE": 1.91, "TASK": 2.62, "HSE06": 3.33}, "the_polar_phase's_r²SCAN+rVV10_polarisation_across_the_film_uC_per_cm2": 34.4, "its_PBEsol_optical_permittivity": 5.65}, "the_electrodes": {"crystal": "fcc Ag", "face": "Ag(001)", "r²SCAN+rVV10_bulk_a_b_c_A": [4.084, 4.084, 4.084], "principal_strains_to_fit_the_film_percent": [-2.9, -2.9], "atomic_planes": 5, "atoms_in_its_first_plane": {"Ag": 2}}, "polarised_upwards": {"outcome": "It stays polar, with 99% of the bulk's polarisation across its middle.", "between_the_outermost_cation_planes_A": 30.36, "r²SCAN+rVV10_in_the_middle": {"upward_polarisation_of_its_structure_at_no_field_uC_per_cm2": 34.0, "upward_displacement_field_uC_per_cm2": 34.0, "strain_across_the_film_percent": 0.0}, "r²SCAN+rVV10_cation_planes_from_the_bottom": {"height_A": [0.0, 1.89, 4.03, 5.99, 8.09, 10.05, 12.15, 14.11, 16.21, 18.17, 20.27, 22.23, 24.33, 26.29, 28.41, 30.36], "cations'_offset_above_their_layer's_anions_A": [0.17, 0.09, 0.16, 0.13, 0.15, 0.12, 0.14, 0.13, 0.14, 0.12, 0.14, 0.12, 0.13, 0.12, 0.12, 0.14], "that_offset_in_the_bulk_A": [0.14, 0.13, 0.14, 0.13, 0.14, 0.13, 0.14, 0.13, 0.14, 0.13, 0.14, 0.13, 0.14, 0.13, 0.14, 0.13], "states_at_the_Fermi_level_per_eV_and_cation": [0.071, 0.002, 0.039, 0.00059, 0.055, 0.00067, 0.047, 0.00062, 0.049, 0.00069, 0.059, 0.00081, 0.066, 0.00087, 0.053, 0.018], "cations'_mean_Bader_charge_e": [2.21, 1.57, 2.28, 1.56, 2.28, 1.56, 2.29, 1.56, 2.29, 1.56, 2.29, 1.56, 2.28, 1.56, 2.27, 1.54]}, "r²SCAN+rVV10_interfaces": {"bottom": {"outermost_cations_to_the_electrode's_first_plane_A": 2.5, "that_plane's_buckling_A": 0.0, "outermost_non-metals'_heights_beyond_those_cations_A": {"O": [0.17, 0.17]}, "contacts_from_the_film_to_the_electrode": [{"pair": "O–Ag", "per_nm2": 12.7, "shortest_and_mean_A": [2.33, 2.33]}, {"pair": "Ti–Ag", "per_nm2": 25.4, "shortest_and_mean_A": [3.19, 3.19]}], "Bader_charge_of_the_electrode's_nearer_half_e_per_nm2": 1.28, "outermost_non-metals'_mean_Bader_charges_e": {"O": -1.23}, "search": "Of 4 structures relaxed on PET-MAD, no other was distinct and low enough to try in DFT."}, "top": {"outermost_cations_to_the_electrode's_first_plane_A": 3.26, "that_plane's_buckling_A": 0.14, "outermost_non-metals'_heights_beyond_those_cations_A": {"O": [-0.14]}, "contacts_from_the_film_to_the_electrode": [{"pair": "Ba–Ag", "per_nm2": 31.8, "shortest_and_mean_A": [3.33, 4.06]}], "Bader_charge_of_the_electrode's_nearer_half_e_per_nm2": -1.41, "outermost_non-metals'_mean_Bader_charges_e": {"O": -1.25}, "search": "PET-MAD relaxed 4 structures, and DFT tried 2. In J/m² over the chosen one, as the mean of both polarities, they had 0.00, 0.22 in r²SCAN+rVV10, roughly, and 0.00, 0.07 on PET-MAD."}}, "r²SCAN+rVV10_structure": {"formula": "Ti8O24Ba8Ag10", "cell_A": [[3.965, 0.0, 0.0], [0.0, 3.965, 0.0], [0.0, 1.983, 44.497]]}}, "polarised_downwards": {"outcome": "Its polarisation reversed.", "between_the_outermost_cation_planes_A": 30.36, "upward_field_in_the_film_MV_per_cm": {"TASK": 0.0}, "r²SCAN+rVV10_in_the_middle": {"upward_polarisation_of_its_structure_at_no_field_uC_per_cm2": 34.0, "upward_displacement_field_uC_per_cm2": 34.0, "strain_across_the_film_percent": 0.0}, "r²SCAN+rVV10_cation_planes_from_the_bottom": {"height_A": [0.0, 1.89, 4.03, 5.99, 8.09, 10.05, 12.16, 14.12, 16.22, 18.18, 20.27, 22.23, 24.33, 26.29, 28.41, 30.36], "cations'_offset_above_their_layer's_anions_A": [0.17, 0.09, 0.16, 0.13, 0.14, 0.13, 0.14, 0.12, 0.14, 0.12, 0.14, 0.12, 0.13, 0.12, 0.12, 0.14], "that_offset_in_the_bulk_A": [-0.14, -0.13, -0.14, -0.13, -0.14, -0.13, -0.14, -0.13, -0.14, -0.13, -0.14, -0.13, -0.14, -0.13, -0.14, -0.13], "states_at_the_Fermi_level_per_eV_and_cation": [0.07, 0.002, 0.04, 0.00061, 0.057, 0.00075, 0.059, 0.00075, 0.055, 0.00072, 0.055, 0.00075, 0.063, 0.00087, 0.053, 0.019], "cations'_mean_Bader_charge_e": [2.21, 1.56, 2.28, 1.56, 2.28, 1.56, 2.28, 1.56, 2.29, 1.56, 2.29, 1.56, 2.29, 1.56, 2.27, 1.54]}, "r²SCAN+rVV10_interfaces": {"bottom": {"outermost_cations_to_the_electrode's_first_plane_A": 2.5, "that_plane's_buckling_A": 0.0, "outermost_non-metals'_heights_beyond_those_cations_A": {"O": [0.17, 0.17]}, "contacts_from_the_film_to_the_electrode": [{"pair": "O–Ag", "per_nm2": 12.7, "shortest_and_mean_A": [2.33, 2.33]}, {"pair": "Ti–Ag", "per_nm2": 25.4, "shortest_and_mean_A": [3.19, 3.19]}], "Bader_charge_of_the_electrode's_nearer_half_e_per_nm2": 1.28, "outermost_non-metals'_mean_Bader_charges_e": {"O": -1.23}, "search": "Of 4 structures relaxed on PET-MAD, no other was distinct and low enough to try in DFT."}, "top": {"outermost_cations_to_the_electrode's_first_plane_A": 3.22, "that_plane's_buckling_A": 0.15, "outermost_non-metals'_heights_beyond_those_cations_A": {"O": [-0.14]}, "contacts_from_the_film_to_the_electrode": [{"pair": "Ba–Ag", "per_nm2": 31.8, "shortest_and_mean_A": [3.3, 4.03]}], "Bader_charge_of_the_electrode's_nearer_half_e_per_nm2": -1.4, "outermost_non-metals'_mean_Bader_charges_e": {"O": -1.25}, "search": "PET-MAD relaxed 4 structures, and DFT tried 2. In J/m² over the chosen one, as the mean of both polarities, they had 0.00, 0.22 in r²SCAN+rVV10, roughly, and 0.00, 0.07 on PET-MAD."}}, "r²SCAN+rVV10_structure": {"formula": "Ba8O24Ti8Ag10", "cell_A": [[3.965, 0.0, 0.0], [0.0, 3.965, 0.0], [0.0, -1.983, 44.436]]}}, "notes_on_the_results": {"doubts": ["With the film polarised upwards, in r²SCAN+rVV10 a band edge at a face is past the Fermi level, so carriers have spilled into the film and fill its middle. ", "With the film polarised downwards, it didn't keep its starting state throughout. Its polarisation reversed.", "With the film polarised downwards, in r²SCAN+rVV10 a band edge at a face is past the Fermi level, so carriers have spilled into the film and fill its middle. "]}, "run_times": ["r²SCAN+rVV10 relaxation of the film's bulk crystal in VASP (5 atoms): 494 s on 32 vCPUs (AMD EPYC).", "r²SCAN+rVV10, PBEsol, LDA, RPBE, TASK band edges of the film's bulk crystal in VASP (5 atoms): 51 s on 32 vCPUs (AMD EPYC).", "HSE06 band edges of the film's bulk crystal in VASP (5 atoms): 881 s on 32 vCPUs (AMD EPYC).", "r²SCAN+rVV10 Berry phases and PBEsol optical permittivity of the film's bulk crystal in VASP (5 atoms): 1,003 s on 32 vCPUs (AMD EPYC).", "r²SCAN+rVV10 relaxation of an electrode's bulk crystal in VASP (4 atoms): 285 s on 16 vCPUs (AMD EPYC).", "search for an interface's structure with the learned potential PET-MAD, 4 runs (27 to 28 atoms): 21 to 23 s each on 8 vCPUs (AMD EPYC).", "first relaxation of a capacitor with the learned potential PET-MAD, 4 runs (32 to 50 atoms): 10 to 21 s each on 8 vCPUs (AMD EPYC).", "r²SCAN+rVV10 relaxation of a capacitor in VASP, with steps from PET-MAD, 4 runs (32 to 50 atoms): 431 to 1,852 s each on 32 vCPUs (AMD EPYC, Intel Xeon).", "r²SCAN+rVV10 single point of a capacitor in VASP, with Bader charges by critic2, 2 runs (50 atoms): 441 to 523 s each on 32 vCPUs (AMD EPYC, Intel Xeon).", "PBEsol, LDA, RPBE single points of a capacitor in VASP, 2 runs (50 atoms): 333 to 538 s each on 32 vCPUs (AMD EPYC, Intel Xeon).", "PBEsol single point of a capacitor in VASP, 2 runs (50 atoms): 381 to 471 s each on 32 vCPUs (AMD EPYC).", "r²SCAN+rVV10 single point of a capacitor with spin in VASP, 2 runs (50 atoms): 1,045 to 1,581 s each on 32 vCPUs (AMD EPYC, Intel Xeon).", "TASK single point of a capacitor in VASP, 2 runs (50 atoms): 537 to 740 s each on 32 vCPUs (AMD EPYC).", "r²SCAN+rVV10 band edges and Berry phase of a crystal that repeats the film's middle in VASP, 2 runs (5 atoms): 85 to 94 s each on 32 vCPUs (AMD EPYC, Intel Xeon)."]}